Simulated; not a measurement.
{"formula": "Cs2KYF6", "space_group": "Fm-3m", "property": "band gap under pressure", "method": {"name": "r²SCAN, from cells of slightly less and more volume with the shape and atoms relaxed, at 0 K", "program": "dft", "known_error": "In our tests of r²SCAN on nine mostly stiff crystals without moments, the gap's dE/d ln V was on average 1.0 eV from the measured one and its dE/dP 7 meV per GPa, though a soft crystal's error per GPa can be many times that."}, "notes": ["The remaining notes are on the crystal's structure and ground state.", "The gap of a halide in r²SCAN is typically 25 to 35% too narrow, by our tests."], "structure": {"cell": {"a": 9.436}, "sites": [["Cs", "8c", 0.25, 0.25, 0.25], ["K", "4a", 0, 0, 0], ["Y", "4b", 0.5, 0.5, 0.5], ["F", "24e", 0.2704, 0, 0]], "relaxed_in": "r²SCAN", "starting_structure": "a measured one from the Crystallography Open Database"}, "values": {"gap_slope_with_pressure_meV_per_GPa": 163, "gap_slope_with_log_volume_eV": -5.62, "least_direct_gap_slope_with_log_volume_eV": -5.62, "hydrostatic_bulk_modulus_GPa": 34.4}, "ground_state": {"method": "r²SCAN", "program": "dft", "energy_above_hull_meV_per_atom": 0, "band_gap_eV": 7.56, "magnetic_order": "none"}, "notes_on_the_results": {"notes": ["With 2% less and more volume (steps of 0.02 in ln V), and the shape and atoms relaxed, the pressure changes by +0.72 and −0.65 GPa, which is a bulk modulus of 34.4 GPa.", "The r²SCAN gap changes by +114 meV when squeezed and by −111 meV when stretched, so dE/d ln V is −5.62 eV and dE/dP is 163.5 meV per GPa.", "The gap stays direct, so the least direct gap has nearly the same slope."]}, "run_times": {"this_property": ["r²SCAN relaxation in a fixed cell, 3 runs (10 atoms, 6×6×6 k-mesh): from 14 s (2 steps) to 19 s (3 steps) on 4 vCPUs (AMD EPYC), summing to 47 s.", "r²SCAN single point with band energies, 3 runs (10 atoms, 4×4×4 k-mesh, bands at 22 k-points): 6 to 9 s each on 4 vCPUs (AMD EPYC), summing to 22 s.", "Together these used 4.6 vCPU-minutes."]}}